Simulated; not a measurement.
{"formula": "Sr2Zn4InGe3", "space_group": "P-4m2", "property": "surface energy and work function", "of": {"face": "(1 1 2)", "termination": "Ge, with Zn at 0.08 Å beneath it as cut"}, "method": {"name": "r²SCAN on a slab", "program": "dft", "known_error": "In our r²SCAN tests, work functions were 0.2 eV too low on average and up to 0.7 (37 faces of 16 crystals), and five elements' mean surface energies within 21% of measurement; compounds' are untested."}, "notes": ["The surface stress is rough: in our test on one face of a metal, it went from 0.8 to 1.9 N/m with the mesh and the thickness.", "The cut breaks 10.3 Sr–Zn (3.35 to 3.41 Å), 7.7 Sr–Ge (3.32 to 3.60 Å), 7.7 Zn–Ge (2.61 to 2.70 Å), 2.6 In–Ge (3.09 Å), 2.6 Sr–In (3.60 Å) and 2.6 Zn–In (2.70 Å) bonds per nm², besides 2.6 Zn–Zn (3.09 Å) contacts, for the two new faces together.", "The slab is bare and stoichiometric. A learned potential (PET-OMat) chose its cut and starting positions, from which r²SCAN relaxed it. A reconstruction may have been missed, and no other thickness was tried."], "structure": {"cell": {"a": 4.375, "c": 10.95}, "sites": [["Sr", "2g", 0, 0.5, 0.2384], ["Zn", "1a", 0, 0, 0], ["Zn", "1b", 0.5, 0.5, 0], ["Zn", "2g", 0, 0.5, 0.6446], ["In", "1c", 0.5, 0.5, 0.5], ["Ge", "1d", 0, 0, 0.5], ["Ge", "2g", 0, 0.5, 0.8706]], "relaxed_in": "r²SCAN", "starting_structure": "a calculated one from the Alexandria database", "slab": {"atoms": 40, "thickness_A": 10.8, "surface_cell": {"a": 6.19, "b": 12.58, "gamma": 90.0}}}, "values": {"surface_energy_J_per_m2": 0.7, "work_function_eV": 3.81, "tensile_surface_stress_averaged_over_directions_N_per_m": 1.0, "outer_atoms_move_out_from_slab_middle_A": {"Ge": 0.09}}, "ground_state": {"method": "r²SCAN", "program": "dft", "energy_above_hull_meV_per_atom": 2, "magnetic_order": "none"}, "run_times": {"this_property": ["The learned potential PET-OMat, first guess at the structure, which DFT may not use (10 atoms): 8 s on 4 vCPUs (Intel Xeon).", "The learned potential PET-OMat, screening and relaxations of candidate slabs, 3 runs (at most 112 atoms): from 23 s (1 face) to 7.9 min (13 faces) on 16 vCPUs, summing to 8.8 min.", "r²SCAN relaxation in a fixed cell, 4 runs (cell with vacuum): from 31 s (10 atoms, 81 k-points, 5 steps) to 3.5 min (30 atoms, 36 k-points, 5 steps) on 16 vCPUs (Intel Xeon), summing to 7.3 min.", "r²SCAN single point, 7 runs: from 33 s (10 atoms, 1,014 k-points) to 2.9 min (40 atoms, 45 k-points, cell with vacuum) on 16 vCPUs (Intel Xeon), summing to 9.4 min.", "r²SCAN single point (10 atoms, 169 k-points, cell with vacuum): 2.0 min on 4 vCPUs (Intel Xeon).", "Together these used 6.9 vCPU-hours.", "These runs were for 4 cuts of its faces together."]}}